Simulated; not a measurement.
{"material": "GaN with In on 33.3% of the cation sites, as a (0001) film at +2% biaxial strain", "series": ["GaN with 16 X on cation sites, in a cell of 48 formula units, as a film at +2% strain: the element X changes", "GaN with n In on cation sites, in a cell of 48 formula units, as a film at +2% strain: the number n changes", "GaN with 16 In on cation sites, in a cell of 48 formula units, as a film: the strain changes"], "method": "Plane-wave PAW DFT in our DFT code, with static nuclei, in a neutral periodic cell of 48 formula units, Ga32In16N48. Structures were searched with the learned potential PET-MAD, which also proposed the steps, and relaxed on r²SCAN+rVV10's forces at the k-point (¼, ¼, ¼). Values in r²SCAN, PBEsol and LDA are each relaxed again in that functional, on its own lattice, and HSE06's are single points on the r²SCAN+rVV10 structures. Energies, gaps and charges are taken on four k-points that include Γ, after a search for lower electronic states, which also tries spin in the main method, and in the others if the gap is narrow. A gap is between the last filled and the first empty level there, a defect's included. The smooth cutoff is centred at 570 eV, or 510 eV in HSE06. The film is a bulk cell with no surfaces, whose plane is held at this strain from the same composition's stress-free wurtzite phase (positive is tensile). Its height is free. The cations are in one fixed quasi-random arrangement. Coordinations are Hoppe's effective ones, with their weighted bond lengths. The dopants' and vacancies' sites aren't searched again in the reversed state, so it can differ in energy. Uniform reversal is a climbing elastic band on which the columns of atoms along c are held in step. The atoms are otherwise free. A barrier is its top over the starting state. That top wasn't tested for a second unstable direction, so a lower way may lie beside it. The polarisation is half the charge that a reversal moves along c, by Berry phases. Those phases, and the images' and the reversed state's energies, are at (¼, ¼, ¼). The steepest slope is the field along c at which the band's own path would run downhill throughout. Nothing is relaxed in a field, so it only estimates the intrinsic coercive field. Real films switch by nuclei and moving walls, at lower fields. The free path holds no atoms, and its barrier depends on the cell's size. It was searched with PET-MAD, on which its way between the saddles rests. The other methods have only the saddle that is highest in the main one.", "known_errors": ["The checks against measurements give mean differences, for r²SCAN+rVV10 unless another method is named. Our marks were set beforehand. A value's is in brackets, and changes between compositions or stresses have to be within 50% of their size, with 80% going the right way.", "The polarisation, against the remanent one of AlScN, AlBN, AlYN, AlGdN, GaScN and ZnMgO films: 7% off on 15 values (mark 10%); the changes are 37% off; 6 of 6 go the right way. This met our marks.", "The steepest slope of a uniform reversal's energy against its polarisation, in stress-free cells, against alloy films' coercive fields: 4.0 times as large on 9 values (mark 50%). This missed our marks. In clamped AlScN it's 6 times. Films switch by nuclei and moving walls.", "That slope's relative changes, against those of coercive fields: the changes are 39% off; 12 of 14 go the right way. This met our marks.", "Barriers have no measured values. Other dopants weren't checked, nor the effects of vacancies.", "VASP's r²SCAN+rVV10 differs by 1% on 6 barriers (of 228 meV per formula unit on average).", "In undoped crystals, on 24 barriers (of 409 meV per formula unit on average), the differences from the RPA are 3% for r²SCAN+rVV10, 4% for r²SCAN, 8% for PBEsol, 4% for LDA and 2% for HSE06.", "The free path is searched twice, the second time harder, and the lower sound one is kept. ", "Our DFT code warns that the Berry phases' mesh is coarse, but 2×2×4 k-points changed 7 polarisations by 0.2% at most.", "Another quasi-random arrangement of the dopants changed 12 uniform barriers by 4% on average, and 19 meV per formula unit at most."], "starting_state": {"r²SCAN+rVV10": {"a_A": 3.361, "c_A": 5.283, "c_over_a": 1.572, "mean_u": 0.3835, "least_and_most_buckling_of_a_column_A": [0.47, 0.71], "volume_per_cation_site_A3": 25.85, "by_element": {"Ga": {"coordination": 4.0, "bond_A": 1.979, "bader_charge_e": 1.65}, "In": {"coordination": 4.0, "bond_A": 2.15, "bader_charge_e": 1.56}, "N": {"coordination": 3.8, "bond_A": 2.019, "bader_charge_e": -1.62}}, "mean_stress_in_the_plane_GPa": 6.9}, "gap_eV": {"r²SCAN+rVV10": 1.17, "HSE06": 1.97}}, "uniform_reversal": {"by the layered hexagonal structure": {"motion": "Each buckled layer flattens, and buckles the other way.", "barrier_meV_per_formula_unit": {"r²SCAN+rVV10": 424.5, "r²SCAN": 423.2, "PBEsol": 409.1, "LDA": 428.5, "HSE06": 433.0}, "polarisation_uC_per_cm2": {"r²SCAN+rVV10": 116.2, "r²SCAN": 115.8, "PBEsol": 116.3, "LDA": 118.6}, "steepest_slope_as_a_field_there_and_back_MV_per_cm": {"r²SCAN+rVV10": [33.5, 33.9], "r²SCAN": [33.7, 34.1], "PBEsol": [32.3, 32.7], "LDA": [34.0, 34.4]}, "reversed_state's_energy_meV_per_formula_unit": {"r²SCAN+rVV10": 0.2, "r²SCAN": 0.2, "PBEsol": 0.2, "LDA": 0.2}, "r²SCAN+rVV10": {"anions'_mean_travel_against_the_cations_A": 1.231, "effective_charge_of_an_anion_over_that_travel_e": -3.04, "images": {"charge_switched_uC_per_cm2": [0.0, 3.1, 10.1, 24.7, 48.5, 80.6, 116.6, 153.1, 185.8, 209.3, 223.2, 229.5, 232.3], "energy_meV_per_formula_unit": [0.0, 6.0, 30.4, 94.9, 222.8, 366.0, 425.8, 364.4, 215.9, 88.8, 27.7, 5.7, 0.2], "largest_force_left_eV_per_A": 0.03}}, "top": {"r²SCAN+rVV10": {"a_A": 3.361, "c_A": 5.027, "c_over_a": 1.495, "mean_u": 0.5004, "least_and_most_buckling_of_a_column_A": [-0.01, 0.0], "volume_per_cation_site_A3": 24.59, "by_element": {"Ga": {"coordination": 3.3, "bond_A": 1.899, "bader_charge_e": 1.68}, "In": {"coordination": 3.8, "bond_A": 2.111, "bader_charge_e": 1.63}, "N": {"coordination": 3.1, "bond_A": 1.941, "bader_charge_e": -1.66}}, "mean_stress_in_the_plane_GPa": -8.2}, "gap_eV": {"r²SCAN+rVV10": 1.38, "HSE06": 2.17}}}}, "lowest_free_path_found": {"search": "PET-MAD relaxed 10 paths, towards 1 reversed state. The one that was kept, by its r²SCAN+rVV10 top, began as the route by the layered hexagonal structure, taken by single columns. It has 20 high summits in PET-MAD, of which r²SCAN+rVV10 refined 1.", "barrier_meV_per_formula_unit": {"r²SCAN+rVV10": 100.8, "r²SCAN": 94.5, "PBEsol": 93.7, "LDA": 100.6, "HSE06": 92.0}, "r²SCAN+rVV10": {"barrier_eV_per_cell": 4.84, "barrier_over_the_lowest_uniform_one": 0.24, "columns_at_the_top": {"under a fifth of the way": 10, "on their way": 1, "over four fifths of the way": 13}}, "top": {"r²SCAN+rVV10": {"a_A": 3.361, "c_A": 5.382, "c_over_a": 1.601, "mean_u": 0.5145, "least_and_most_buckling_of_a_column_A": [-0.76, 0.72], "volume_per_cation_site_A3": 26.33, "by_element": {"Ga": {"coordination": 3.9, "bond_A": 1.97, "bader_charge_e": 1.65}, "In": {"coordination": 4.0, "bond_A": 2.146, "bader_charge_e": 1.57}, "N": {"coordination": 3.8, "bond_A": 2.011, "bader_charge_e": -1.62}}, "mean_stress_in_the_plane_GPa": 5.5}, "gap_eV": {"r²SCAN+rVV10": 1.05, "HSE06": 1.85}}}, "changes": {"from": "GaN with In on 33.3% of the cation sites, as a (0001) film at 0% biaxial strain", "the barrier to uniform reversal by the layered hexagonal structure, in meV per formula unit": {"r²SCAN+rVV10": -95.4, "r²SCAN": -86.1, "PBEsol": -88.8, "LDA": -95.9, "HSE06": -87.0, "methods_agree_on_the_sign": "yes"}, "the barrier on the lowest free path found, in meV per formula unit": {"r²SCAN+rVV10": -8.8, "r²SCAN": -8.4, "PBEsol": -8.8, "LDA": -9.5, "HSE06": -9.2, "methods_agree_on_the_sign": "yes"}, "the polarisation that reverses by the layered hexagonal structure, in μC/cm²": {"r²SCAN+rVV10": -7.8, "r²SCAN": -7.5, "PBEsol": -7.6, "LDA": -7.9, "methods_agree_on_the_sign": "yes"}}, "r²SCAN+rVV10_structure_at_the_top_by_the_layered_hexagonal_structure": {"cell_A": [[10.084, 0.0, 0.0], [0.0, 11.644, 0.0], [0.0, 0.0, 10.053]], "fractional_positions": {"Ga": "0.0006 0.0150 0.9786; 0.1621 0.2487 0.9672; 0.9996 0.1617 0.2407; 0.9927 0.0022 0.4628; 0.1610 0.2495 0.4743; 0.9934 0.1677 0.7006; 0.1555 0.4137 0.7139; 0.9981 0.6757 0.2139; 0.1607 0.9240 0.2256; 0.9904 0.4987 0.4730; 0.9930 0.6655 0.7207; 0.1586 0.9212 0.7179; 0.3339 0.1660 0.2237; 0.5001 0.4073 0.2259; 0.5083 0.2470 0.4772; 0.3335 0.4981 0.9692; 0.5025 0.7404 0.9598; 0.5030 0.9241 0.2239; 0.5108 0.7515 0.4800; 0.5080 0.9123 0.7154; 0.8363 0.2481 0.9796; 0.6676 0.1625 0.2276; 0.6733 0.9991 0.4777; 0.8297 0.2478 0.4639; 0.6770 0.1632 0.7226; 0.8344 0.4129 0.7142; 0.6646 0.4994 0.9745; 0.8335 0.9217 0.2209; 0.6714 0.4999 0.4689; 0.8311 0.7515 0.4793; 0.6768 0.6676 0.7170; 0.8398 0.9209 0.7185", "In": "0.1631 0.4109 0.2236; 0.9982 0.4917 0.9634; 0.1657 0.7569 0.9696; 0.1571 0.7522 0.4688; 0.3351 0.9964 0.9703; 0.5028 0.2546 0.9718; 0.3383 0.0015 0.4710; 0.3298 0.1658 0.7197; 0.5076 0.4183 0.7187; 0.3359 0.6688 0.2242; 0.3340 0.4931 0.4714; 0.3307 0.6696 0.7158; 0.6676 0.9991 0.9667; 0.8315 0.4134 0.2248; 0.8310 0.7547 0.9630; 0.6678 0.6701 0.2252", "N": "0.9919 0.0030 0.2286; 0.1656 0.2320 0.2356; 0.9954 0.1657 0.4760; 0.1470 0.4123 0.4578; 0.0024 0.0054 0.7132; 0.1502 0.2545 0.7068; 0.9990 0.1751 0.9657; 0.1799 0.4081 0.9808; 0.9973 0.5180 0.2139; 0.1560 0.7569 0.2224; 0.9836 0.6581 0.4990; 0.1547 0.9280 0.4382; 0.9961 0.4958 0.7239; 0.1515 0.7611 0.7162; 0.0000 0.6634 0.9366; 0.1523 0.9295 0.0057; 0.3395 0.0028 0.2244; 0.4985 0.2455 0.2191; 0.3357 0.1827 0.4820; 0.5174 0.4080 0.4859; 0.3306 0.9832 0.7173; 0.5177 0.2393 0.7292; 0.3219 0.1721 0.9617; 0.4993 0.4311 0.9580; 0.3456 0.4916 0.2316; 0.5003 0.7692 0.2246; 0.3455 0.6747 0.4732; 0.5168 0.9133 0.4977; 0.3164 0.4908 0.7096; 0.5169 0.7473 0.7155; 0.3402 0.6599 0.9671; 0.5019 0.8991 0.9421; 0.6675 0.9976 0.2237; 0.8365 0.2368 0.2392; 0.6662 0.1612 0.4520; 0.8317 0.4133 0.4664; 0.6733 0.0024 0.7211; 0.8312 0.2501 0.7047; 0.6790 0.1714 0.9983; 0.8171 0.4072 0.9728; 0.6517 0.4934 0.2304; 0.8451 0.7619 0.2236; 0.6707 0.6654 0.4615; 0.8344 0.9157 0.4830; 0.6860 0.5088 0.7132; 0.8316 0.7564 0.7195; 0.6599 0.6590 0.9808; 0.8508 0.9281 0.9569"}}, "run_times": ["one route's r²SCAN+rVV10 relaxations and elastic bands in our DFT code, with starts and steps from PET-MAD (96 atoms): 608 s on 8 vCPUs (AMD EPYC).", "a search for paths with PET-MAD, and its r²SCAN+rVV10 saddles in our DFT code, 2 runs (96 atoms): 2,019 to 4,935 s each on 16 vCPUs (AMD EPYC).", "r²SCAN+rVV10 single points in our DFT code, with a search for lower electronic states and Bader charges (96 atoms): 288 s on 8 vCPUs (AMD EPYC).", "the phases, bands and saddle relaxed again in r²SCAN, in our DFT code, with steps from PET-MAD (96 atoms): 540 s on 8 vCPUs (AMD EPYC).", "r²SCAN single points in our DFT code, with a search for lower electronic states (96 atoms): 196 s on 8 vCPUs (Intel Xeon).", "the phases, bands and saddle relaxed again in PBEsol, in our DFT code, with steps from PET-MAD (96 atoms): 442 s on 8 vCPUs (Intel Xeon).", "PBEsol single points in our DFT code, with a search for lower electronic states (96 atoms): 265 s on 8 vCPUs (Intel Xeon).", "the phases, bands and saddle relaxed again in LDA, in our DFT code, with steps from PET-MAD (96 atoms): 447 s on 8 vCPUs (Intel Xeon).", "LDA single points in our DFT code, with a search for lower electronic states (96 atoms): 155 s on 8 vCPUs (Intel Xeon).", "HSE06 single points in our DFT code, with a search for lower electronic states (96 atoms): 3,778 s on 16 vCPUs (Intel Xeon).", "r²SCAN+rVV10 single points in our DFT code, with a search for lower electronic states and Berry phases (96 atoms): 179 s on 8 vCPUs (Intel Xeon).", "r²SCAN single points in our DFT code, with a search for lower electronic states and Berry phases (96 atoms): 217 s on 8 vCPUs (Intel Xeon).", "PBEsol single points in our DFT code, with a search for lower electronic states and Berry phases (96 atoms): 305 s on 8 vCPUs (Intel Xeon).", "LDA single points in our DFT code, with a search for lower electronic states and Berry phases (96 atoms): 134 s on 8 vCPUs (Intel Xeon)."]}